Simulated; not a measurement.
{"formula": "LiTlHPO3", "space_group": "C2", "property": "point defect", "of": {"defect": "S on O's site", "site": ["O", "4c", 0.1494, 0.5633, 0.5871]}, "method": {"name": "DD-RSH-CAM supercell at one k-point, with the atoms held where r²SCAN+rVV10 left them after a search in PBEsol, and corrected for its size", "program": "VASP 6.6.1, with our DFT code for the band gap and the permittivities, and pydefect 0.10.1 for the correction"}, "notes": ["Charges from +2 to −2 were calculated, in a supercell of 84 atoms whose images lie 10.6 Å apart. There, at one mean-value k-point, away from Γ, VASP relaxed 19 defect structures with PBEsol, and then, with r²SCAN+rVV10, the best at each charge that the defect held. A relaxation stops, often at its first step in the second functional, once it is predicted to gain under 4 meV more in the first or 8 meV in the second, and that gain is counted. One that runs out of steps may have up to 50 meV left. The size correction (after Kumagai and Oba) uses a static permittivity of 9.6 to 13.7 by axis. Of three sites it is on the one that is lowest at a charge of 0, by 0.03 and 0.37 eV in PBEsol. Its other charges were started only there, and on another site its levels may differ.", "An electron that might trap itself beside it wasn't sought. Only the nearest neighbours are listed, so longer bonds may be left out.", "In our tests on nine oxides of Zn, Cd or main-group metals, DD-RSH-CAM's gap was always wider than the measured one, by 0.7 eV on average. So this gap may be too wide, and levels may lie nearer one edge or both than is given.", "The remaining notes are on the crystal's structure and ground state.", "The gap in r²SCAN+rVV10 is typically 20 to 30% too narrow, by our tests.", "With spin–orbit coupling a gap in r²SCAN+rVV10 is usually too narrow, so it needn't be nearer the real one than the gap without."], "caution": "Some of these results are doubtful; see the notes after them.", "values": {"host_band_gap_eV": 6.35, "stable_charges": null, "transition_levels": [{"charges": "+1/0", "above_valence_band_eV": 1.62, "below_conduction_band_eV": 4.73}, {"charges": "0/-1", "above_valence_band_eV": null, "below_conduction_band_eV": null}, {"charges": "-1/-2", "above_valence_band_eV": null, "below_conduction_band_eV": null}]}, "structure": {"cell": {"a": 14.194, "b": 5.006, "c": 5.317, "beta": 90.73}, "sites": [["Li", "4c", 0.2483, 0, 0.1843], ["Tl", "4c", 0.0891, 0.0319, 0.7497], ["H", "4c", 0.0568, 0.6013, 0.2177], ["P", "4c", 0.1429, 0.4919, 0.3083], ["O", "4c", 0.1362, 0.1904, 0.268], ["O", "4c", 0.1494, 0.5633, 0.5871], ["O", "4c", 0.2202, 0.6218, 0.1512]], "relaxed_in": "r²SCAN+rVV10", "starting_structure": "a measured one from the Crystallography Open Database"}, "ground_state": {"method": "r²SCAN+rVV10", "program": "our DFT code", "energy_above_hull_meV_per_atom": 1, "magnetic_order": "none"}, "notes_on_the_results": {"notes": ["VASP then ran DD-RSH-CAM on five of the defect's structures and on the perfect cell, with the atoms held. Those are the states that were stable in r²SCAN or might become so, and the hybrid hasn't tested any other charge. The valence-band top is the perfect cell's highest level, moved by r²SCAN's step from its k-point to the true top, and the gap of 6.3 eV is DD-RSH-CAM's by our DFT code. These values leave out spin–orbit coupling, which narrows the ground state's gap by 0.39 eV. DD-RSH-CAM's share of exact exchange falls from 100% at short range to 30% at long range, which is the inverse of the crystal's electronic permittivity, and is half way between at 0.4 Å.", "The study in r²SCAN has these doubts. At a charge of −1, but for the move of the conduction-band bottom to HSE06's, electrons are bound hardly more deeply than in the perfect crystal, if at all, and may lie on the host. So that charge isn't counted. By this method a hole also traps itself in the perfect crystal, by 0.78 eV, so no more than the rest of its depth binds it to the defect. Whether a charge more negative than 0 is stable isn't known, since that turns on an energy that this method can't give. The hybrid ran only on its structures, so a level beside a charge of −1 isn't settled here either.", "As the Fermi level rises through the gap, the defect's charge seems to go from +1 to 0, then −1, then −2. (+1/0) lies 1.62 eV above the valence-band top and 4.73 eV below the conduction-band bottom. (0/−1) isn't settled, and came out 5.58 eV above the valence-band top and 0.77 eV below the conduction-band bottom. (−1/−2) isn't settled, and came out 5.87 eV above the valence-band top and 0.48 eV below the conduction-band bottom.", "Counting from the valence-band top, the study from r²SCAN+rVV10's energies, in HSE06's gap of 5.1 eV, has (+1/0) at 1.22 eV; (0/−1) at 4.65 eV; (−1/−2) at 4.65 eV. That puts (+1/0) 3.92 eV, (0/−1) 0.48 eV and (−1/−2) 0.48 eV below HSE06's conduction-band bottom. That study's energy at a charge of +1 isn't plain r²SCAN's, whose self-interaction tends to spread a carrier. The trapped hole's energy is taken from its orbital, as calculated in the same structure without that carrier. Not all of that study's levels are settled.", "At a charge of 0, it has 1 P at 2.01 Å and 1 Li at 2.41 Å, where O had 1 P at 1.53 Å and 1 Li at 1.91 Å, and lies 0.5 Å off the site. At a charge of −1, with one unpaired electron and 70% of the atoms' spin on two Tl, it has 1 P at 2.01 Å and 1 Li at 2.37 Å, where O had 1 P at 1.53 Å and 1 Li at 1.91 Å, and lies 0.5 Å off the site. At a charge of +1, with one unpaired electron and 67% of the atoms' spin on one Tl and one S, it has 1 P at 2.06 Å and 1 Li at 2.49 Å, where O had 1 P at 1.53 Å and 1 Li at 1.91 Å, and lies 0.6 Å off the site. At a charge of −2, it has 1 Li at 2.39 Å, 3 H at 2.49 to 2.80 Å and 2 Tl at 2.59 to 2.84 Å, where O had 1 P at 1.53 Å, 1 Li at 1.91 Å, 1 H at 2.36 Å and 2 Tl at 2.65 to 2.93 Å (of which 1 P is now 3.23 Å away), and lies 0.9 Å off the site, and one P atom has moved 1.2 Å away from the defect's site.", "At a charge of −2, DD-RSH-CAM leaves a force of 1.1 eV/Å, net of any in the perfect cell, on an atom, so that state might gain up to some tenths of an eV by relaxing. With self-interaction taken out, the study in r²SCAN traps a hole 1.22 eV from the valence-band top, at a charge of +1. Methods can differ by half an eV or more on such a carrier, even on one structure.", "At a charge of −2 at least one starting structure didn't settle, or rearranged the whole cell, and is left out."], "on_the_method": {"known_error": "This sort of defect wasn't checked systematically, but donors' levels deeper than 0.1 eV were 0.4 eV from measured ones on average, and anion vacancies' 0.2 eV."}}, "run_times": {"this_property": ["Our DFT code, r²SCAN DFPT permittivity and Born charges with their ground state (14 atoms, 60 k-points, further k-points of its own for the field's response): 12 s on 16 vCPUs (AMD EPYC).", "Our DFT code, RPA@r²SCAN dielectric matrix at one q-point with its ground state (14 atoms, 6 k-points, 788 empty bands, 150 eV screening cutoff): 33 s on 16 vCPUs (Intel Xeon).", "Our DFT code, DD-RSH-CAM single point (14 atoms, 36 k-points): 37 s on 16 vCPUs (Intel Xeon).", "Our DFT code, DD-RSH-CAM's screened stand-in single point with band energies (14 atoms, 36 k-points, bands at 7 k-points): 75 s on 16 vCPUs (Intel Xeon).", "Our DFT code, r²SCAN single point, 2 runs (14 atoms): 11 s (60 k-points) and 19 s (192 k-points) on 4 vCPUs (AMD EPYC).", "Our DFT code, r²SCAN single point with band energies, 2 runs (14 atoms, 60 k-points): 8 s (bands at 68 k-points) and 11 s (bands at 110 k-points) on 16 vCPUs (AMD EPYC).", "Our DFT code, HSE06 single point with band energies (14 atoms, 36 k-points, bands at 7 k-points): 58 s on 16 vCPUs (Intel Xeon).", "Our DFT code, r²SCAN single point with band energies (14 atoms, 100 k-points, bands at 4 k-points): 15 s on 4 vCPUs (Intel Xeon).", "Our DFT code, r²SCAN DFPT Γ-point phonons, permittivity and Born charges with their ground state (14 atoms, 60 k-points, further k-points of its own for the field's response): 39 s on 16 vCPUs (Intel Xeon).", "pydefect, finite-size charge corrections, 34 runs: 2 to 4 s each on 4 vCPUs, summing to 94 s.", "Its runs, timed or not, include those on the perfect crystal, and the semilocal search for the defect's structures."]}}